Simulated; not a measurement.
{"formula": "Sr4PdIn", "space_group": "C2/c", "property": "plasma frequency and Fermi velocity", "method": {"name": "r²SCAN", "program": "The DFT code and BoltzTraP2 26.3.1", "known_error": "In our tests on 28 metals, its plasma frequencies missed the measured ones by 13% in the median and were mostly too high, most of all in the magnets Fe and FeSn, at 1.7 and 2.6 times the measured."}, "notes": ["BoltzTraP2 interpolated the bands from 361 irreducible k-points. The sums over the Fermi surface are at 300 K, without spin–orbit coupling. The plasma frequency is Drude's, unscreened. All electrons are taken to have one mean free path λ, which isn't calculated. Correlations that make electrons heavier are left out.", "These are the figures of the magnetic order that is given, and can change much with that order."], "caution": "The crystal's structure or ground state is in some doubt; see the notes after the results.", "structure": {"cell": {"a": 10.118, "b": 14.905, "c": 7.172, "beta": 121.21}, "sites": [["Sr", "8f", 0.1189, 0.1745, 0.085], ["Sr", "8f", 0.2113, 0.4397, 0.2874], ["Pd", "4e", 0, 0.0042, 0.25], ["In", "4e", 0, 0.6354, 0.25]], "relaxed_in": "r²SCAN", "starting_structure": "a calculated one from the Alexandria database"}, "values": {"plasma_frequency_eV": 1.92, "rms_fermi_velocity_1e5_m_per_s": 2.96, "resistivity_times_mean_free_path_1e-16_ohm_m2": 42.8, "lowest_plasma_frequency_eV": 1.85, "highest_plasma_frequency_eV": 2.04, "resistivity_times_mean_free_path_along_best_axis_1e-16_ohm_m2": 40.7, "resistivity_times_mean_free_path_along_worst_axis_1e-16_ohm_m2": 45.4, "spin_polarisation_of_current_percent": 0}, "ground_state": {"method": "r²SCAN", "program": "dft", "energy_above_hull_meV_per_atom": 63, "magnetic_order": "ferromagnetic", "kind_of_order_is_decided_in_this_method": false}, "notes_on_the_results": {"notes": ["The plasma frequency is 2.04 eV along b, 1.87 at 8° from a and 1.85 at 8° from the normal to the ab plane, with a root mean square of 1.92.", "The resistivity times λ is 40.7 × 10⁻¹⁶ Ω m² along b, 42.4 at 20° from a and 45.4 at 20° from the normal to the ab plane, with a harmonic mean of 42.8.", "The mean plasma frequency is 1.36 eV for the majority spin and 1.36 eV for the minority spin, which add in squares. In these sums the two spins have 0.34 and 0.28 states per eV and atom, with root-mean-square velocities of 2.82 and 3.12 × 10⁵ m/s. With one relaxation time, the current's spin polarisation is 0%.", "The remaining notes are on the crystal's structure and ground state.", "The magnetic order is undecided, since no order with opposed spins was tried. DFT often gives a metal weak moments that the real one lacks, so this one's may not be real."]}, "run_times": {"this_property": ["r²SCAN single point with band energies, 5 runs (12 atoms, 192 k-points, spin-polarised): from 54 s (bands at 54 k-points) to 1.7 min (bands at 320 k-points) on 16 vCPUs (AMD EPYC), summing to 6.9 min.", "BoltzTraP2, band interpolation and Boltzmann transport, 3 runs (12 atoms, 14 bands): from 4 s (54 irreducible k-points) to 4 s (361 irreducible k-points) on 4 vCPUs (AMD EPYC), summing to 12 s.", "Together these used 1.8 vCPU-hours."]}}